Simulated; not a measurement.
{"formula": "ScAuGe", "space_group": "P-62m", "property": "optical response and colour of a metal", "method": {"name": "r²SCAN", "program": "dft", "known_error": "In our tests on 21 metals, its reflectance near 633 nm missed the measured one by 4 percentage points in the median, but by 19 to 28 in copper, TiN and AuAl₂, and in an earlier test by 38 in VN."}, "notes": ["The spectrum is that of independent particles, without local fields or spin–orbit coupling. The free electrons' damping isn't calculated, but taken as 0.1 eV. The transitions between bands are smeared by 0.1 eV, and their lifetimes, which would smooth peaks and dips, are left out.", "A reflectance is a flat surface's at normal incidence, and the colour is that of its mirror reflection in daylight. They and ε are means over polarisations. The film is free-standing and has that mean ε, and the sunlight is AM1.5G. The sphere is far smaller than the wavelength, and a value for a range is a mean over photon energy. The dip is the lowest clear local minimum from 390 to 750 nm, and its place is only rough.", "r²SCAN puts the filled d bands of Au too high, so any transitions from them begin too low, in a true metal by some tenths of an eV."], "caution": "Some of these results are doubtful; see the notes after them.", "structure": {"cell": {"a": 6.903, "c": 3.977}, "sites": [["Sc", "3f", 0.4109, 0, 0], ["Au", "3g", 0.7341, 0, 0.5], ["Ge", "1a", 0, 0, 0], ["Ge", "2d", "1/3", "2/3", 0.5]], "relaxed_in": "r²SCAN", "starting_structure": "a calculated one from the Open Quantum Materials Database"}, "values": {"unscreened_plasma_energy_of_free_electrons_eV": null, "polarisation_of_plasmon_and_onset": "none, as they are those of the mean ε", "lowest_plasmon_eV": null, "interband_onset_eV": null, "reflectance_percent": {"450 nm": 52, "550 nm": 50, "633 nm": 49, "650 nm": 49}, "permittivity_at_633_nm": {"ε1": 10, "ε2": 20}, "dip_in_reflectance": {"wavelength_nm": 650, "reflectance_percent": 49}, "interband_ε2": {"0.5 eV": 20, "0.75 eV": 24, "1 eV": 33, "1.25 eV": 31, "1.5 eV": 24, "2 eV": 20, "3 eV": 22, "5 eV": 9.5}, "colour_CIELAB": {"L*": 76, "a*": 0, "b*": -1, "C*": 1}, "sunlight_absorbed_by_an_opaque_piece_percent": 48, "daylight_through_a_10_nm_film_percent": 21, "width_of_hyperbolic_range_eV": 0.0, "absorption_of_a_small_sphere_in_water_um2_per_um3": {"400 to 700 nm": 11, "700 to 1350 nm": 4.0}, "mean_interband_ε2_from_800_to_2500_nm": 27}, "ground_state": {"method": "r²SCAN", "program": "dft", "energy_above_hull_meV_per_atom": 17, "magnetic_order": "none"}, "notes_on_the_results": {"notes": ["In this method it is a semimetal, whose few free carriers depend on how the Fermi level is smeared. Their plasma energy comes out about 1.3 eV (1.0 across c and 1.9 along c), which is too rough to count as a value, and the plasmon gets none either.", "Up to 8 eV, the mean ε₂ of the transitions between bands has a local peak of 33 at 1.1 eV. It is already over 1 at 0.3 eV, the lowest energy that is looked at, so no onset is given.", "At 633 nm, depending on the polarisation, it reflects 50% across c and 47% along c, a contrast of 3 points.", "The absorption of a small sphere of it in water has no strong, clear peak between 0.5 and 5 eV, but rises to 54 μm² per μm³ by 5 eV. The sphere's plasmon needs ε₁ near −3.5 and a small ε₂.", "From 3.00 eV to 3.96 eV, ε₁ is negative for one polarisation and positive for another, and that is the widest of several such stretches. But to count as hyperbolic it has to be larger in size than ε₂ in both, and no such range is 0.05 eV wide. Within that stretch it comes nearest at 3.44 eV, where ε is −3.4 + 15i across c and 2.7 + 12i along c.", "The remaining notes are on the crystal's structure and ground state.", "The crystal lies 17 meV per atom above another structure of this formula, a measured one (COD 1510169) in space group P6_3mc."]}, "run_times": {"this_property": ["r²SCAN single point with independent-particle optics (9 atoms, 539 k-points, 131 bands, k·p interpolation between the k-points): 88 s on 4 vCPUs (Intel Xeon)."]}}